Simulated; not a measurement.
{"material": "amorphous SiO₂/largely crystalline HfO₂ with an oxide layer of 50% Lu and 50% P", "family": "dipole layers between amorphous silica and largely crystalline hafnia", "design": {"dopant": "P", "codopant": "Lu", "share": 50}, "added_cations_1e14_per_cm2": {"Lu": 3.63, "P": 3.63}, "method": "Learned potentials made this structure. NEP89 quenched the two films, and PET-MAD relaxed them, and then, with every mass set to 25 u, melted the middle of the stack at 5000 K, held it at 3200 K for 4.5 ps, cooled it to 1400 K in 9 ps and then to 100 K, and relaxed it. r²SCAN at 500 eV (PAW, Γ point, dipole correction) then relaxed it for up to 12 steps, towards 0.12 eV/Å. Atoms tagged 0 stayed where the potentials put them, and those tagged 2 moved as one body. The undoped stacks' and crystalline oxides' values were calculated beforehand in the DFT code, with the same PAW files. A threshold shift is the vacuum step of a blank, which is the same stack with a layer of HfO₂, less this stack's. In trials with P alone, no chain of bonds joined the silica to the hafnia in 3 of 16 cells. The shift of such a cell is that of two separate faces with the oxide between them, and not of a bonded gate stack.", "check_against_measurements": "This method missed its check: for six elements, differences between mean shifts were 0.32 V off, where 0.25 was allowed and predicting no change gives 0.44. That supports a large change's direction, and not its size. The other quantities are unchecked. No measured shift was compared for Lu. No measured shift was compared for P.", "limits": "There is no silicon channel, gate metal or fixed charge, and the layer was put at the interface by hand. The potentials have no explicit long-range electrostatics. PET-MAD's energies favour large dipoles more than r²SCAN's do, so it probably exaggerates differences between layers. The slab's free faces can set its gap. The melt's height is fixed by an assumed volume for each oxide, which the added thickness mostly repeats.", "note": "This is one small glass. Its step scatters from glass to glass by 0.6 to 1.2 V, depending on the layer, so only the mean of many is a prediction. A state's shares are as the DFT code divides it among the atoms, and another division would give other shares.", "zero_of_the_shifts": "The blank only adds HfO₂ to HfO₂, which should shift nothing, yet its vacuum step lies 0.26 ± 0.05 V from that of the stack with no layer, for an unknown cause. So the zero of these shifts is unsure by about that much, and those from the blank were mostly more negative than the measured ones.", "threshold_shift_of_all_cells_V": {"mean": -0.295, "standard_error": 0.094, "cells": 126, "mean_from_the_stack_with_no_layer": -0.034}, "r2SCAN": {"vacuum_step_hafnia_less_silica_eV": -0.903, "slab_gap_eV": 3.96, "highest_filled_state_shares": {"O": 0.96, "Si": 0.0, "Hf": 0.04, "Lu": 0.0, "P": 0.0}, "lowest_empty_state_shares": {"O": 0.38, "Si": 0.0, "Hf": 0.6, "Lu": 0.01, "P": 0.01}, "threshold_shift_V": -1.041, "largest_force_left_eV_per_angstrom": 0.15, "dopants": {"Lu": {"effective_coordination_number": 5.31, "oxygen_bond_angstrom": 2.201, "share_of_its_oxygens_on_Si": 0.44, "share_of_its_oxygens_on_Hf": 0.5}, "P": {"effective_coordination_number": 3.97, "oxygen_bond_angstrom": 1.544, "share_of_its_oxygens_on_Si": 0.06, "share_of_its_oxygens_on_Hf": 0.81}}, "Si_O_Si_bridges": 45, "oxygens_on_one_Si": 6, "O_O_bonds": 0}, "structure_from_the_learned_potentials": {"cell_angstrom": [10.5, 10.5, 30.0], "elements": "O O O O O Si Si O Si Si Si Si O O O O O O Si O O O Si O Si Si O Si Si O O O O O O Si O O O O Si O O O O Si Si Si O O O Si Si Si O O O O O O O Si O O O Si O O Si Si O O Hf Hf O Hf Hf O Hf O O O O O Hf O O O O Hf O O Hf Hf Hf Hf Hf O Hf O O Hf Hf O O O O O O O O Hf O O Hf O Hf O O O O O Hf O O Hf O O O O O Hf O O O O Hf O Hf O O O Hf O O O Lu O Lu O O P O O O O P P P O Lu O O O O O Lu O", "tags": "111000101010110100111100010011000101110011101011010100111101110001110000212121122211121111122121111122212111222222222221211111122122211121121222111111111111111111111111", "positions_angstrom": [[7.366, 0.637, 9.991], [9.46, 6.39, 10.606], [10.252, 6.798, 13.093], [3.056, 2.138, 5.484], [9.836, 2.84, 7.776], [6.588, 8.017, 8.733], [9.11, 6.01, 12.142], [6.633, 6.939, 7.529], [2.681, 8.215, 9.489], [5.746, 5.693, 7.041], [5.757, 3.616, 11.451], [9.728, 3.36, 6.222], [10.353, 1.018, 12.312], [3.959, 1.364, 13.662], [7.892, 8.933, 8.579], [2.496, 0.593, 11.549], [4.562, 0.267, 6.651], [6.863, 2.815, 7.716], [6.362, 6.674, 11.649], [1.377, 2.947, 12.153], [6.328, 5.104, 11.286], [6.444, 7.472, 10.253], [1.737, 2.535, 6.317], [1.404, 1.349, 7.394], [3.181, 6.99, 6.897], [0.521, 6.376, 10.138], [0.522, 5.616, 8.726], [4.098, 9.515, 7.518], [9.316, 10.222, 12.336], [3.773, 9.352, 13.123], [2.936, 9.624, 8.669], [5.341, 8.984, 8.407], [10.031, 4.957, 6.347], [9.662, 9.361, 13.611], [1.696, 6.51, 6.495], [1.173, 1.573, 11.411], [3.453, 8.12, 10.893], [2.533, 7.031, 13.252], [3.284, 7.019, 8.531], [5.412, 4.876, 8.402], [3.844, 0.326, 12.432], [0.646, 1.616, 9.871], [6.88, 2.528, 11.863], [1.871, 3.975, 7.086], [5.26, 2.967, 10.054], [6.883, 3.196, 6.122], [1.254, 6.038, 13.066], [4.53, 2.852, 13.897], [3.531, 8.483, 6.395], [4.518, 3.662, 12.492], [0.426, 2.668, 5.362], [3.679, 7.879, 12.469], [5.512, 3.273, 8.517], [0.095, 1.511, 8.349], [1.307, 5.702, 11.429], [7.747, 6.866, 12.534], [1.13, 7.864, 9.826], [9.074, 4.509, 12.609], [6.562, 4.777, 5.992], [5.236, 0.427, 11.578], [9.343, 9.672, 10.77], [8.548, 10.153, 9.41], [9.449, 0.382, 8.251], [4.343, 6.039, 6.316], [8.344, 2.953, 5.514], [6.777, 0.951, 11.479], [7.759, 0.243, 12.565], [5.128, 7.13, 12.594], [0.892, 5.282, 7.187], [4.426, 1.811, 6.275], [4.299, 2.592, 7.698], [5.72, 2.302, 5.426], [7.483, 1.843, 24.208], [0.491, 5.114, 20.401], [2.23, 0.699, 24.628], [0.17, 7.697, 18.571], [3.982, 1.85, 24.208], [5.846, 2.067, 19.819], [7.392, 3.542, 15.747], [2.227, 5.953, 24.636], [0.479, 3.103, 22.629], [9.23, 8.393, 24.577], [5.797, 9.608, 20.953], [8.796, 7.329, 19.395], [3.944, 3.146, 20.52], [5.734, 0.699, 24.631], [3.775, 7.787, 16.381], [1.734, 6.539, 17.296], [4.126, 10.116, 18.897], [7.517, 3.222, 20.413], [4.011, 4.479, 19.148], [0.477, 5.628, 22.821], [3.978, 7.103, 24.206], [2.155, 0.153, 19.109], [9.23, 9.761, 23.099], [5.551, 5.623, 19.189], [7.363, 8.314, 20.457], [5.7, 7.093, 20.584], [8.305, 6.078, 17.576], [6.527, 7.098, 18.068], [9.228, 5.951, 24.638], [0.479, 1.846, 24.209], [5.731, 9.764, 23.103], [8.835, 1.524, 19.959], [5.73, 5.955, 24.635], [2.403, 9.556, 20.844], [9.61, 7.488, 16.796], [2.693, 1.809, 19.895], [7.482, 0.378, 22.81], [5.729, 3.141, 24.583], [9.231, 3.138, 24.591], [2.229, 9.767, 23.099], [2.226, 8.394, 24.572], [0.479, 8.354, 22.619], [7.48, 7.1, 24.208], [0.479, 0.381, 22.813], [9.229, 4.51, 23.116], [7.489, 3.101, 22.63], [5.726, 8.395, 24.578], [7.773, 9.94, 18.988], [3.98, 8.355, 22.619], [1.048, 4.977, 14.292], [0.678, 4.513, 16.679], [5.851, 4.356, 20.974], [8.521, 2.35, 14.698], [5.582, 0.994, 18.056], [2.207, 4.341, 21.004], [7.484, 8.35, 22.621], [3.979, 5.627, 22.822], [2.619, 4.082, 17.109], [3.983, 0.381, 22.815], [5.73, 4.515, 23.113], [2.232, 3.14, 24.583], [7.338, 4.592, 18.823], [4.266, 2.186, 17.116], [3.608, 3.534, 15.046], [0.478, 7.102, 24.205], [10.354, 5.411, 18.435], [4.144, 8.624, 20.45], [9.228, 0.694, 24.629], [8.957, 9.677, 21.01], [7.482, 5.627, 22.822], [2.227, 4.514, 23.112], [3.982, 3.103, 22.626], [0.982, 6.962, 20.201], [0.706, 2.592, 15.578], [5.95, 8.037, 16.223], [9.173, 4.396, 20.963], [7.851, 0.433, 15.581], [7.345, 8.95, 14.947], [6.0, 2.917, 14.488], [2.881, 7.535, 17.558], [9.157, 4.581, 16.279], [7.077, 2.065, 17.016], [5.188, 4.51, 16.784], [3.759, 7.216, 18.825], [0.379, 1.687, 16.828], [9.013, 0.032, 19.705], [3.962, 3.614, 16.582], [9.717, 0.735, 16.597], [8.878, 7.658, 14.703], [1.606, 0.89, 17.262], [7.358, 6.272, 15.765], [6.109, 10.1, 16.806], [1.973, 8.742, 18.019], [0.152, 2.839, 17.854], [10.316, 3.108, 13.581], [10.374, 10.049, 19.087]]}, "structure_after_r2SCAN": {"cell_angstrom": [10.5, 10.5, 30.0], "elements": "O O O O O Si Si O Si Si Si Si O O O O O O Si O O O Si O Si Si O Si Si O O O O O O Si O O O O Si O O O O Si Si Si O O O Si Si Si O O O O O O O Si O O O Si O O Si Si O O Hf Hf O Hf Hf O Hf O O O O O Hf O O O O Hf O O Hf Hf Hf Hf Hf O Hf O O Hf Hf O O O O O O O O Hf O O Hf O Hf O O O O O Hf O O Hf O O O O O Hf O O O O Hf O Hf O O O Hf O O O Lu O Lu O O P O O O O P P P O Lu O O O O O Lu O", "tags": "111000101010110100111100010011000101110011101011010100111101110001110000212121122211121111122121111122212111222222222221211111122122211121121222111111111111111111111111", "positions_angstrom": [[7.355, 0.618, 9.973], [9.419, 6.606, 10.492], [10.194, 6.902, 12.994], [3.056, 2.138, 5.484], [9.836, 2.84, 7.776], [6.588, 8.017, 8.733], [9.078, 6.153, 12.007], [6.633, 6.939, 7.529], [2.676, 8.225, 9.465], [5.746, 5.693, 7.041], [5.818, 3.611, 11.432], [9.728, 3.36, 6.222], [10.401, 1.156, 12.237], [3.849, 1.322, 13.662], [7.892, 8.933, 8.579], [2.541, 0.622, 11.47], [4.562, 0.267, 6.651], [6.863, 2.815, 7.716], [6.315, 6.683, 11.626], [1.475, 3.05, 12.038], [6.311, 5.122, 11.253], [6.401, 7.49, 10.244], [1.737, 2.535, 6.317], [1.404, 1.349, 7.394], [3.181, 6.99, 6.897], [0.479, 6.478, 10.065], [0.522, 5.616, 8.726], [4.098, 9.515, 7.518], [9.422, 10.327, 12.257], [3.806, 9.365, 13.066], [2.936, 9.624, 8.669], [5.341, 8.984, 8.407], [10.031, 4.957, 6.347], [9.861, 9.435, 13.46], [1.696, 6.51, 6.495], [1.258, 1.655, 11.351], [3.433, 8.112, 10.868], [2.481, 7.119, 13.217], [3.284, 7.019, 8.531], [5.412, 4.876, 8.402], [3.851, 0.338, 12.399], [0.676, 1.647, 9.838], [7.004, 2.576, 11.778], [1.871, 3.975, 7.086], [5.268, 2.962, 10.056], [6.883, 3.196, 6.122], [1.197, 6.17, 12.973], [4.59, 2.714, 13.932], [3.531, 8.483, 6.395], [4.681, 3.579, 12.561], [0.426, 2.668, 5.362], [3.664, 7.897, 12.44], [5.512, 3.273, 8.517], [0.095, 1.511, 8.349], [1.262, 5.818, 11.356], [7.702, 6.936, 12.481], [1.106, 7.942, 9.733], [9.097, 4.623, 12.303], [6.562, 4.777, 5.992], [5.3, 0.494, 11.642], [9.39, 9.733, 10.726], [8.548, 10.157, 9.389], [9.449, 0.382, 8.251], [4.343, 6.039, 6.316], [8.344, 2.953, 5.514], [6.836, 0.993, 11.463], [7.872, 0.358, 12.557], [5.082, 7.104, 12.576], [0.892, 5.282, 7.187], [4.426, 1.811, 6.275], [4.299, 2.592, 7.698], [5.72, 2.302, 5.426], [7.524, 2.238, 23.846], [0.562, 5.516, 20.113], [2.271, 1.094, 24.265], [0.292, 8.096, 18.285], [4.023, 2.245, 23.845], [5.868, 2.426, 19.686], [7.334, 3.925, 15.73], [2.268, 6.348, 24.273], [0.52, 3.498, 22.267], [9.271, 8.788, 24.215], [5.831, 9.99, 20.564], [8.964, 7.696, 19.188], [3.989, 3.498, 20.172], [5.776, 1.094, 24.269], [3.832, 8.135, 16.024], [1.797, 6.911, 16.969], [4.153, 10.496, 18.619], [7.578, 3.594, 20.096], [4.105, 4.844, 18.799], [0.518, 6.023, 22.458], [4.019, 7.498, 23.843], [2.204, 0.558, 18.789], [9.271, 10.156, 22.736], [5.587, 6.031, 18.971], [7.365, 8.661, 20.045], [5.683, 7.471, 20.376], [8.406, 6.456, 17.437], [6.692, 7.664, 18.038], [9.268, 6.346, 24.276], [0.52, 2.241, 23.846], [5.772, 10.159, 22.74], [8.877, 1.905, 19.648], [5.77, 6.35, 24.272], [2.416, 9.944, 20.508], [9.675, 7.839, 16.568], [2.665, 2.209, 19.617], [7.523, 0.773, 22.448], [5.77, 3.536, 24.22], [9.272, 3.533, 24.228], [2.27, 10.162, 22.737], [2.268, 8.789, 24.209], [0.52, 8.749, 22.256], [7.521, 7.495, 23.845], [0.52, 0.776, 22.45], [9.27, 4.905, 22.754], [7.53, 3.496, 22.267], [5.767, 8.79, 24.215], [7.778, 10.378, 18.613], [4.021, 8.75, 22.257], [0.991, 5.125, 14.192], [0.678, 4.772, 16.402], [5.91, 4.781, 20.639], [8.46, 2.86, 14.539], [5.727, 1.288, 17.946], [2.277, 4.74, 20.649], [7.526, 8.745, 22.259], [4.02, 6.022, 22.46], [2.638, 4.41, 16.869], [4.024, 0.776, 22.453], [5.771, 4.91, 22.75], [2.273, 3.536, 24.22], [7.335, 4.974, 18.493], [4.296, 2.518, 17.174], [3.634, 3.542, 14.933], [0.519, 7.497, 23.842], [10.434, 5.757, 18.16], [4.155, 8.992, 20.128], [9.27, 1.089, 24.266], [8.933, 10.054, 20.646], [7.523, 6.022, 22.459], [2.268, 4.909, 22.749], [4.023, 3.498, 22.263], [1.161, 7.335, 19.86], [0.694, 2.863, 15.311], [5.996, 8.428, 16.086], [9.203, 4.786, 20.612], [7.644, 0.882, 15.229], [7.386, 9.273, 14.773], [6.012, 2.539, 14.63], [2.941, 7.901, 17.209], [9.127, 4.941, 16.113], [7.178, 2.452, 17.015], [5.245, 4.729, 16.41], [3.862, 7.593, 18.457], [0.311, 1.959, 16.534], [9.033, 0.418, 19.362], [3.979, 3.843, 16.434], [9.634, 1.052, 16.24], [8.88, 7.917, 14.566], [1.55, 1.17, 16.943], [7.301, 6.607, 15.714], [6.03, 10.523, 16.5], [2.073, 9.124, 17.688], [0.102, 3.109, 17.568], [10.276, 3.257, 13.367], [10.394, 10.426, 18.764]]}, "run_times": ["melt and quench of 2 cells with the learned potential PET-MAD, 64 runs (168 atoms): 2,691 to 5,800 s each on 4 vCPUs (AMD EPYC, Intel Xeon).", "r²SCAN relaxation, 128 runs (168 atoms): 142 to 1,393 s each on 16 vCPUs (AMD EPYC, Intel Xeon).", "HSE06 single point, 4 runs (168 atoms): 432 to 876 s each on 16 vCPUs (AMD EPYC, Intel Xeon)."]}